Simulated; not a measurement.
{"formula": "Y3Mg2TiS8", "space_group": "R-3m", "property": "magnetic ordering temperature, exchange couplings and magnons", "method": {"name": "r²SCAN fit to collinear orders' energies, with a classical Monte Carlo", "program": "The DFT code and UppASD 6.0.2", "known_error": "On insulators in our tests, it came within a quarter of the measured ordering temperature for 8 of 17, and was mostly too high."}, "notes": ["These values belong to the calculated collinear order, which may well not be the real one, and another order would have others.", "The couplings are from the energies of collinear orders, with the relaxed crystal held. 6 runs were made, in cells of up to 28 atoms. The k-meshes have 32 to 36 points.", "The model leaves out anisotropy, which can hold a collinear order against a small gain.", "The Curie–Weiss temperature is much rougher than an ordering temperature, and can have the wrong sign where couplings compete.", "A coupling's neighbours are the number of such pairs that an atom of its first site has, on average.", "With the same couplings, quantum spins S would have mean-field and Curie–Weiss temperatures (S + 1)/S times as large as these classical ones.", "The remaining notes are on the crystal's structure and ground state.", "r²SCAN can choose the wrong magnetic order, or give one to a crystal that really has none."], "caution": "Some of these results are doubtful; see the notes after them.", "structure": {"cell": {"a": 7.798, "c": 18.72}, "sites": [["Y", "9d", 0.5, 0, 0.5], ["Mg", "6c", 0, 0, 0.3752], ["Ti", "3a", 0, 0, 0], ["S", "6c", 0, 0, 0.2456], ["S", "18h", 0.1555, 0.8445, 0.0785]], "relaxed_in": "r²SCAN", "starting_structure": "a calculated one from the Materials Project"}, "values": {"curie_temperature_K": null, "mean_field_temperature_K": null, "curie_weiss_temperature_K": 4.4, "model_keeps_the_order": false, "magnon_bandwidth_meV": null, "mean_spins_with_what_they_induce_μB": {"Ti": 1.0}, "chief_couplings": [{"pair": "Ti–Ti", "distance_Å": 7.69, "neighbours": 6, "J_meV": 0.41}, {"pair": "Ti–Ti", "distance_Å": 7.8, "neighbours": 6, "J_meV": -0.22}]}, "ground_state": {"method": "r²SCAN", "program": "dft", "energy_above_hull_meV_per_atom": 47, "magnetic_order": "ferromagnetic", "kind_of_order_is_decided_in_this_method": false}, "notes_on_the_results": {"notes": ["They are fitted to E = −Σ J e·e over pairs of unit vectors, so a positive J favours parallel spins. There are 2 couplings, out to 7.8 Å, which take in those of longer bonds. The fit misses the energies by 0.05 meV per spin, where those energies span 2.5 meV per spin. So large a misfit could hide weak couplings that matter, so the results are rough.", "All of one atom's couplings add up to: Ti +1.14 meV.", "Cooled in UppASD, the model ends in a spiral or canted state, 0.14 meV per spin below this order. That gain is 19.8% of the cooled state's energy. In that state the Ti–Ti pairs at 7.69 Å that are parallel in this order have a mean cosine of +0.63, and the Ti–Ti pairs at 7.80 Å that are parallel in this order have a mean cosine of +0.09.", "In a classical Monte Carlo (UppASD) the cooled state orders at 3.6 K, against 5.5 K in mean field. Since that state isn't the collinear order that was calculated, neither of its temperatures is given as a value. In one direction the order has next to no stiffness, so the Monte Carlo's figure depends much on the shape of the sample that was simulated, and isn't given as a value.", "The remaining notes are on the crystal's structure and ground state.", "The magnetic order is undecided, since the lowest states are too close to rank with confidence.", "The gap depends on the order: in r²SCAN and on the same k-points, another state, with opposed spins and no net moment, has a gap that is 0.11 eV wider.", "Without a U, the gap in r²SCAN of a compound with moments on an open d shell can be several times too narrow."]}, "run_times": {"this_property": ["r²SCAN single point, 6 runs (28 atoms, spin-polarised): from 10 s (32 k-points) to 23 s (36 k-points) on 16 vCPUs (AMD EPYC), summing to 94 s.", "UppASD, classical Heisenberg Monte Carlo temperature scan with the model's ground state (1 spin and 6 couplings per cell, supercells of some thousands of spins): 58 s on 16 vCPUs (AMD EPYC).", "Together these used 41 vCPU-minutes."]}}